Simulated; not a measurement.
{"formula": "TiRuSi", "space_group": "Pnma", "property": "electron–phonon coupling and superconductivity", "method": {"name": "An attempt at harmonic phonons and their coupling to the electrons by linear response in r²SCAN, without spin–orbit coupling, and then at the isotropic Eliashberg equations, with an assumed μ* of 0.13, the conventional value (arXiv:cond-mat/9604124), which we take at the phonons' root mean square energy", "program": "dft"}, "notes": ["The DFT code relaxed the crystal again in r²SCAN, where its volume is the same. Linear response gave its harmonic phonons and their coupling to the electrons, on a mesh that stands for a supercell 12 Å wide. The electrons' smearing of 0.4 eV, with which the phonons were calculated, can hide a weak charge-density wave. For the sums over the Fermi surface, the phonons and their coupling were interpolated onto a much denser mesh.", "The remaining notes are on the crystal's structure and ground state.", "The crystal lies 55 meV per atom above another structure of this formula, a measured one (COD 1523929) in space group Ima2.", "A real form can lie above another if it is made at high pressure or temperature. DFT can also misrank two forms, as r²SCAN puts rutile above anatase, and hcp Co above bcc."], "caution": "Some of these results are doubtful; see the notes after them.", "values": {"electron_phonon_coupling_lambda": null, "superconducting_temperature_K": null}, "structure": {"cell": {"a": 6.122, "b": 3.973, "c": 7.114}, "sites": [["Ti", "4c", 0.0086, 0.25, 0.1922], ["Ru", "4c", 0.163, 0.25, 0.5559], ["Si", "4c", 0.2775, 0.25, 0.8796]], "relaxed_in": "r²SCAN", "starting_structure": "a calculated one from the Materials Project"}, "ground_state": {"method": "r²SCAN", "program": "dft", "energy_above_hull_meV_per_atom": 55, "magnetic_order": "none"}, "notes_on_the_results": {"notes": ["No value is given. It is a semimetal or a poor metal, with a plasma energy of 1.4 eV in r²SCAN, whose few carriers depend too much on the functional and the mesh.", "The run's numbers follow all the same. They may be far off.", "Coupling: λ = 0.28, with 0.21 states per eV per atom at r²SCAN's Fermi level. The density of states is averaged over much less than 0.1 eV, and a mean over that range differs from it. The phonons that couple have a logarithmic mean of 16.9 meV and a root mean square of 21.9 meV, so λ⟨ω²⟩ = 136 meV². That product goes inversely as the mass of the atoms that move, so it weighs light atoms most, and compares the strength of scattering only between crystals of like masses. The highest phonon is 55.3 meV.", "Phonons under 16.7 meV give half of λ. By wavevector, the 17% of the zone that couples most strongly gives half. The three lowest of the 36 branches give 26%. By the atoms that move, Ti gives 0.12, Ru gives 0.12 and Si gives 0.05.", "Transition: the isotropic Eliashberg equations give none down to 0.1 K with an assumed repulsion of μ* = 0.13, or even 0.10.", "The coupling makes the electrons 1 + λ = 1.28 times as heavy, and with that their heat capacity over the temperature is γ = 1.93 mJ/(mol K²) per formula unit. The bands alone give a plasma energy of E = 1.4 eV and a Fermi speed of v = 0.22 × 10⁶ m/s, in the mean over directions. With no isotropic transition, no gap, penetration depth or coherence length is given.", "With an eighth of the points on the mesh for the Fermi surface, λ comes out within 1%. The full mesh's density of states is within 3% of the converged one. The phonons' own mesh wasn't refined. At q = (0, 0, 0.5), q = (0, 0.5, 0), q = (0, 0.5, 0.5), q = (0.5, 0, 0.5), q = (0.5, 0.5, 0) and q = (0.5, 0.5, 0.5) in the reciprocal axes of the cell that is given, where a distortion would double the primitive cell, the phonons are merely interpolated, so an instability there could be missed."], "on_the_method": {"known_error": "In our tests on 39 superconductors it gave 0.3 to 5.5 times the measured transition temperature, and typically 1.3 times, on 20 its λ was typically 1.5 times the value inferred from experiment, and a few metals that hardly superconduct, or don't, got transitions of up to 12 K. Those runs had passed the checks that this one failed."}}, "run_times": {"this_property": ["r²SCAN single point (12 atoms, 48 k-points): 14 s on 4 vCPUs (Intel Xeon).", "r²SCAN single point (12 atoms, 540 k-points): 6 s on 16 vCPUs (AMD EPYC).", "r²SCAN relaxation (12 atoms, 224 k-points, 3 steps): 12 s on 16 vCPUs (Intel Xeon).", "r²SCAN DFPT electron–phonon coupling with its ground state, Boltzmann resistivity and Eliashberg equations (12 atoms, 324 k-points, 12-point q-mesh, 6,144-point fine k- and q-mesh): 28 min on 60 vCPUs (AMD EPYC).", "Together these used 28 vCPU-hours."]}}